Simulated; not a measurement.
{"formula": "Y5Sn3", "space_group": "P6_3/mcm", "property": "relaxed structure and ground state", "method": {"name": "BEEF-vdW", "program": "VASP 6.6.1", "in_general": "The crystal is relaxed with density functional theory in VASP, a plane-wave PAW code, using BEEF-vdW, a nonlocal van der Waals functional that was trained on molecules, solids and surfaces, with spin. DFT starts from a learned potential's guess (PET-MAD or PET-OMat) where that lies near the starting structure, and from the starting structure too where the guess goes far. A few collinear magnetic orders are tried wherever a moment survives, and the relaxation keeps the starting symmetry unless such an order lowers it. All this is at 0 K, for perfectly ordered crystals, without zero-point energy, spin–orbit coupling or a Hubbard U. VASP gives the energies, forces and stresses, and our own optimiser moves the atoms and the cell, with the stress corrected for the finite cutoff."}, "values": {"volume_Å3_per_atom": 28.74, "density_g_per_cm3": 5.78, "formation_energy_eV_per_atom": -0.738, "band_gap_eV": 0.0, "magnetic_order": "none"}, "structure": {"cell": {"a": 8.99, "c": 6.569}, "sites": [["Y", "4d", "1/3", "2/3", 0], ["Y", "6g", 0.2389, 0, 0.25], ["Sn", "6g", 0.6049, 0, 0.25]], "relaxed_in": "BEEF-vdW", "starting_structure": "a measured one from the Crystallography Open Database", "before_relaxation": {"space_group": "P6_3/mcm", "cell": {"a": 8.902, "c": 6.536}, "sites": [["Y", "4d", "1/3", "2/3", 0], ["Y", "6g", 0.25, 0, 0.25], ["Sn", "6g", 0.61, 0, 0.25]]}}, "measured": ["Measured at an unlisted temperature: a = 8.902 Å and c = 6.536 Å (Acta Chemica Scandinavica 18, 2394, 1964; COD 1527516). The relaxed volume is 2.5% larger. In the measured cell, the relaxed fractional coordinates put every atom within 0.10 Å of its measured place."], "notes_on_the_results": {"notes": ["Relaxed Y₅Sn₃: space group P6_3/mcm, 16 atoms in the primitive cell, 28.74 Å³ per atom, 5.78 g/cm³", "Neighbours: Y1 has 6 Sn at 3.21 Å and 8 Y (2 at 3.28 and 6 at 3.87 Å). Y2 has 5 Sn (2 at 3.10, 1 at 3.29 and 2 at 3.57 Å) and 10 Y (2 at 3.72, 4 at 3.87 and 4 at 3.92 Å). Sn has 9 Y at 3.10 to 3.57 Å. The shortest Sn–Sn distance is 3.79 Å.", "Formation energy: −0.738 eV per atom, from hcp Y (space group P6_3/mmc) and grey Sn (space group Fd-3m).", "Magnetism: no moments. No lower state came from starting with parallel spins.", "Band gap (BEEF-vdW): none, so it is a metal. The density of states at the Fermi level, averaged over about 0.1 eV, is 0.59 per eV per atom."]}, "run_times": {"this_calculation": ["VASP, BEEF-vdW single point, 4 runs (16 atoms): from 75 s (12 k-points, spin-polarised, light settings) to 5.6 min (150 k-points) on 32 vCPUs, summing to 12 min.", "The learned potential PET-OMat, finite-difference Hessian to precondition DFT's relaxation (16 atoms): 10 s on 4 vCPUs (AMD EPYC).", "VASP, BEEF-vdW relaxation (16 atoms, 80 k-points, 6 steps): 10 min on 32 vCPUs (Intel Xeon).", "VASP, BEEF-vdW single point with band energies (16 atoms, 150 k-points, bands at 35 k-points): 5.6 min on 32 vCPUs (Intel Xeon).", "Together these used 15 vCPU-hours."]}}